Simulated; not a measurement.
{"formula": "C13H17BO3", "space_group": "P-1", "property": "orbital make-up of the electronic states", "method": {"name": "r²SCAN+rVV10, with Löwdin's projections of the states", "program": "our DFT code", "known_error": "In our tests on 61 crystals, our DFT code and VASP agreed within 0.05 eV on a centre and 1 point on a share nine times in ten, but another choice of orbitals often changes a share by 10 to 60% of itself, and typically moves a centre by 0.1 eV, or by 0.3 for an early metal's d and 0.7 for a metal's p."}, "notes": ["Our DFT code projects the states on free atoms' orbitals, made orthogonal by Löwdin's method, and our own script averages over energy, so counts and shares are approximate.", "A shell's centre is the mean energy of the middle 80% of its filled states, over all its element's atoms, and its marks are the means around their 10% and 90% points. Its count includes its share of the bonds, so a formally empty shell has one too.", "What a shell has below the lowest energy that is counted, as in the 2s bands of N, O and F, is left out, so its count can be short.", "Energies are from the valence-band top, and states are counted down to −12 eV. A shell may have gaps between its marks, so its centre is a mean and needn't be a level. Weight in a distant band can pull a mark far out, and the centre too.", "The shares of the highest filled and the lowest empty state are means over any states that are degenerate with them. Those within 0.3 eV can differ, since a flatter band nearby can outweigh that state.", "The rest of the states lies in shells that aren't named, such as most elements' outer s, or in no orbital, as between the atoms.", "The remaining notes are on the crystal's structure and ground state.", "In a crystal of molecules, the gap in r²SCAN+rVV10 was typically 35 to 45% narrower than by G₀W₀ in our tests."], "values": {"filled_shells": {"C 2p": {"electrons_per_atom": 2.9, "centre_eV": -4.36, "lower_mark_eV": -8.6, "upper_mark_eV": -1.2}, "H 1s": {"electrons_per_atom": 0.7, "centre_eV": -4.86, "lower_mark_eV": -10.0, "upper_mark_eV": -2.4}, "B 2p": {"electrons_per_atom": 1.3, "centre_eV": -4.47, "lower_mark_eV": -8.7, "upper_mark_eV": -2.3}, "O 2p": {"electrons_per_atom": 4.6, "centre_eV": -3.6, "lower_mark_eV": -7.7, "upper_mark_eV": -0.6}}, "shares_within_0.3_eV_of_the_valence_band_top_percent": {"O 2p": 72, "C 2p": 15, "H 1s": 10, "the rest": 4}, "shares_within_0.3_eV_of_the_conduction_band_bottom_percent": {"C 2p": 71, "O 2p": 21, "B 2p": 4, "the rest": 3}, "shares_of_the_highest_filled_state_percent": {"O 2p": 72, "C 2p": 15, "H 1s": 10, "the rest": 4}, "shares_of_the_lowest_empty_state_percent": {"C 2p": 72, "O 2p": 21, "B 2p": 3, "H 1s": 1, "the rest": 4}}, "structure": {"cell": {"a": 6.433, "b": 9.606, "c": 10.249, "alpha": 104.66, "beta": 95.54, "gamma": 90.3}, "sites": [["C", "2i", 0.0052, 0.1675, 0.469], ["C", "2i", 0.0134, 0.5316, 0.7038], ["C", "2i", 0.0598, 0.3575, 0.3499], ["C", "2i", 0.0754, 0.7187, 0.5925], ["C", "2i", 0.256, 0.0497, 0.8477], ["C", "2i", 0.2241, 0.4948, 0.701], ["C", "2i", 0.2861, 0.6842, 0.5899], ["C", "2i", 0.313, 0.2724, 0.0371], ["C", "2i", 0.3312, 0.2059, 0.8875], ["C", "2i", 0.2725, 0.73, 0.0434], ["C", "2i", 0.3581, 0.5725, 0.6435], ["C", "2i", 0.3821, 0.8886, 0.2725], ["C", "2i", 0.4472, 0.7682, 0.1576], ["H", "2i", 0.0922, 0.5274, 0.2515], ["H", "2i", 0.1144, 0.8955, 0.4976], ["H", "2i", 0.1003, 0.041, 0.8796], ["H", "2i", 0.1524, 0.2589, 0.0584], ["H", "2i", 0.2214, 0.3265, 0.3488], ["H", "2i", 0.1304, 0.7055, 0.0843], ["H", "2i", 0.2484, 0.0056, 0.7385], ["H", "2i", 0.2344, 0.8559, 0.3016], ["H", "2i", 0.3613, 0.9849, 0.8965], ["H", "2i", 0.2424, 0.8199, -0.0024], ["H", "2i", 0.3538, 0.3873, 0.066], ["H", "2i", 0.3085, 0.6369, 0.9641], ["H", "2i", 0.3907, 0.7435, 0.5445], ["H", "2i", 0.4149, 0.2202, 0.1008], ["H", "2i", 0.3568, 0.9881, 0.2411], ["H", "2i", 0.5201, 0.5425, 0.6407], ["H", "2i", 0.502, 0.0897, 0.6391], ["B", "2i", 0.313, 0.3751, 0.7659], ["O", "2i", 0.1898, 0.141, 0.4842], ["O", "2i", 0.1922, 0.284, 0.8118], ["O", "2i", 0.4772, 0.642, 0.2114]], "relaxed_in": "r²SCAN+rVV10", "starting_structure": "a measured one from the Crystallography Open Database"}, "ground_state": {"method": "r²SCAN+rVV10", "program": "our DFT code", "energy_above_hull_meV_per_atom": 165, "magnetic_order": "none"}, "notes_on_the_results": {"notes": ["The remaining notes are on the crystal's structure and ground state.", "Its volume ends 8% smaller than in the measured structure from which it began. The calculation leaves out thermal and zero-point expansion."]}, "run_times": {"this_property": ["Our DFT code, r²SCAN+rVV10 single point with density of states (68 atoms, 36 k-points, 324-point k-mesh for the density of states): 2.0 min on 16 vCPUs (AMD EPYC)."]}}